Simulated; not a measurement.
{"formula": "CuAsO3", "space_group": "R-3", "property": "plasma frequency and Fermi velocity", "method": {"name": "r²SCAN", "program": "The DFT code and BoltzTraP2 26.3.1", "known_error": "In our tests on 28 metals, its plasma frequencies missed the measured ones by 13% in the median and were mostly too high, most of all in the magnets Fe and FeSn, at 1.7 and 2.6 times the measured."}, "notes": ["BoltzTraP2 interpolated the bands from 1074 irreducible k-points. The sums over the Fermi surface are at 300 K, without spin–orbit coupling. The plasma frequency is Drude's, unscreened. All electrons are taken to have one mean free path λ, which isn't calculated. Correlations that make electrons heavier are left out.", "The remaining notes are on the crystal's structure and ground state.", "r²SCAN binds monovalent Cu in oxides too weakly against divalent Cu and the metal, by about 0.1 eV for each Cu atom in our test against measurement. So it makes Cu₂O unstable against CuO and Cu, though the real one is stable.", "r²SCAN puts Cu's and Ag's filled d levels too high, so such a compound's gap is typically 0.8 to 1.5 eV too narrow, and can close."], "caution": "Some of these results are doubtful; see the notes after them.", "values": {"plasma_frequency_eV": 0.68, "rms_fermi_velocity_1e5_m_per_s": 1.56, "resistivity_times_mean_free_path_1e-16_ohm_m2": 278, "lowest_plasma_frequency_eV": 0.6, "highest_plasma_frequency_eV": 0.72, "resistivity_times_mean_free_path_along_best_axis_1e-16_ohm_m2": 259, "resistivity_times_mean_free_path_along_worst_axis_1e-16_ohm_m2": 325}, "structure": {"cell": {"a": 4.955, "c": 14.847}, "sites": [["Cu", "6c", 0, 0, 0.1187], ["As", "6c", 0, 0, 0.3359], ["O", "18f", 0.0039, 0.3807, 0.93]], "relaxed_in": "r²SCAN", "starting_structure": "a calculated one from the Open Quantum Materials Database"}, "ground_state": {"method": "r²SCAN", "program": "dft", "energy_above_hull_meV_per_atom": 141, "magnetic_order": "none"}, "notes_on_the_results": {"notes": ["The plasma frequency is 0.72 eV in the ab plane and 0.60 along c, with a root mean square of 0.68. On their own k-mesh, these sums have 0.077 states per eV and atom at the Fermi level.", "The resistivity times λ is 259 × 10⁻¹⁶ Ω m² in the ab plane and 325 along c, with a harmonic mean of 278.", "In this method it has few carriers, whose number rests on a slight overlap of the bands, so these figures are only rough.", "The remaining notes are on the crystal's structure and ground state.", "Learned potentials relaxed some other structures of this formula and put them higher, and DFT didn't calculate them, so one may still be lower."]}, "run_times": {"this_property": ["r²SCAN single point with band energies, 5 runs (10 atoms, 448 k-points): from 8 s (bands at 138 k-points) to 22 s (bands at 1,074 k-points) on 16 vCPUs (AMD EPYC), summing to 59 s.", "BoltzTraP2, band interpolation and Boltzmann transport, 3 runs (10 atoms, 5 bands): from 7 s (138 irreducible k-points) to 9 s (1,074 irreducible k-points) on 4 vCPUs (AMD EPYC), summing to 23 s.", "Together these used 17 vCPU-minutes."]}}